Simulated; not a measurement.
{"formula": "YRu2Ge3", "space_group": "Cmcm", "property": "Bader charges", "method": {"name": "r²SCAN, with Bader's analysis of the density", "program": "our DFT code", "known_error": "In our tests on over 100 crystals, our DFT code's and VASP's mean charges of an element differed by 0.01 e in the median, and by about 0.3 e at most, in perchlorates, where our DFT code's match a calculation with all the electrons."}, "notes": ["Sites are numbered by element in the order of the structure's list, and are given only where an element's atoms differ by 0.05 e or more.", "A Bader charge is not an oxidation state: in a salt it's usually smaller, and in an alloy it also counts how the atoms share the space.", "Our own script averages the atoms' charges, and gives any maximum of the density on a bond between two like atoms of a non-metal or metalloid to those atoms.", "Electrons between the atoms, as in an electride, count as an atom's unless the density has a maximum there."], "structure": {"cell": {"a": 4.208, "b": 12.003, "c": 8.396}, "sites": [["Y", "4c", 0, 0.1927, 0.25], ["Ru", "4a", 0, 0, 0], ["Ru", "4c", 0, 0.4726, 0.25], ["Ge", "4c", 0, 0.8732, 0.25], ["Ge", "8f", 0, 0.3833, 0.5252]], "relaxed_in": "r²SCAN", "starting_structure": "a calculated one from the Alexandria database"}, "values": {"mean_charges_e": {"Y": 1.72, "Ru": -0.53, "Ge": -0.22}, "charges_of_unlike_sites_e": {"Ge1": -0.07, "Ge2": -0.29}, "mean_basin_volumes_Å3": {"Y": 15.3, "Ru": 17.3, "Ge": 18.7}}, "ground_state": {"method": "r²SCAN", "program": "our DFT code", "energy_above_hull_meV_per_atom": 103, "magnetic_order": "none"}, "run_times": {"this_property": ["Our DFT code, r²SCAN single point with Bader charges (12 atoms, 400 k-points): 56 s on 4 vCPUs (Intel Xeon)."]}}